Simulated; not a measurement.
{"material": "amorphous Hf₀.₇Ta₀.₃O₂.₁₅ on GaN", "family": "amorphous insulators on GaN and silicon carbide", "design": {"channel": "GaN", "host": "Hf", "guest": "Ta", "share": 0.3, "nitrogen": 0}, "what": "one periodic stack of amorphous Hf₀.₇Ta₀.₃O₂.₁₅ and GaN(0001), with two interfaces", "formula": "Ga120Hf23Ta10H18N120O80", "method": "Quenched from the melt with the learned potential PET-MAD, and partly relaxed in r²SCAN with the channel's inner planes held. The barriers use this stack's line-up, HSE06 edges for the channel, and dielectric-dependent PBE0 edges for the vibrating glass. The channel is two mirrored halves, whose backs are capped with hydrogen and face each other across a gap.", "check_against_measurements": {"summary": "Barriers for holes were compared with 18 photoemission values from three groups, mostly of simple oxides on GaN. A change of insulator within one group's values was 0.63 eV off, against 1.03 eV for predicting no change, but among the metal oxides alone it was hardly better than predicting no change. Barriers for electrons failed the same check (1.6 eV off, no better than no change), and oxynitrides, the interface's own dipole and the other properties are unchecked.", "properties": {"barrier for holes": {"bar": "missed, with an error in a change of 0.63 eV, where 0.5 was allowed and predicting no change gives 1.03", "least_change_taken_as_resolved": "0.65 eV"}}, "failed": {"barrier for electrons": "an error in a change of 1.63 eV, against a bar of 0.50 and 1.60 for predicting no change"}}, "known_limit": "Against 12 measured cases on GaN and SiC, ten of this method's conduction edges were within about 0.8 eV, as often high as low. MgO's was about 3 eV too low, and that of an oxide of Al and Ti 1.5 eV too high. So a change in the barrier for electrons between insulators was no better than predicting none.", "caveats": ["By our own rule, a cell is partly crystallised if its cations' strongest Bragg peak is over half a perfect crystal's. Glassy ones have 0.15 to 0.4 of it, and some lie between.", "The hybrid's gaps of these glasses can miss those of real films by about 2 eV either way. Silica's is 9.9 eV against a measured 8.9 (Afanas'ev and Stesmans, 2000), and MgO's barriers on GaN are 2.3 eV for holes and 0.1 for electrons, against a measured 1.2 and 2.8 (Supardan and colleagues, 2019)."], "against_photoemission": "This very pair wasn't compared. In the check's HfO₂ on GaN, the barrier for holes is 0.31 eV above the median of 2 series of measurements (whose values span 1.3 eV). This design may miss by another amount.", "quench_ps": 13.8, "partly_crystallised": false, "strongest_bragg_peak_of_the_cations": 0.398, "barriers_ev": {"electrons": 1.166, "holes": 1.432}, "r2scan_gap_at_one_k_point_ev": 2.372, "largest_force_left_ev_angstrom": 0.091, "structure_from_learned_potential": {"lattice_angstrom": [[9.567, 5.524, 0.0], [-9.567, 5.524, 0.0], [0.0, 0.0, 44.771]], "sites_fractional": [["Ga", 0.0075, 0.5073, 0.6272], ["Ga", 0.1707, 0.8348, 0.6269], ["Ga", 0.0042, 0.0007, 0.6258], ["Ga", 0.1684, 0.3325, 0.6265], ["Ga", 0.338, 0.6624, 0.6285], ["Ga", 0.3353, 0.1665, 0.6269], ["Ga", 0.5046, 0.4999, 0.6244], ["Ga", 0.6694, 0.8318, 0.6275], ["Ga", 0.5051, 0.0003, 0.6277], ["Ga", 0.6702, 0.3349, 0.6259], ["Ga", 0.8358, 0.6685, 0.6237], ["Ga", 0.8365, 0.1668, 0.6277], ["N", 0.175, 0.6695, 0.6132], ["N", 0.3387, 0.9994, 0.6128], ["N", 0.1695, 0.166, 0.6119], ["N", 0.3348, 0.4974, 0.612], ["N", 0.5026, 0.8326, 0.6138], ["N", 0.5024, 0.3315, 0.6121], ["N", 0.6694, 0.6695, 0.6108], ["N", 0.835, 1.0, 0.6129], ["N", 0.6692, 0.1648, 0.6128], ["N", 0.8389, 0.5029, 0.6118], ["N", 0.0067, 0.8361, 0.6116], ["N", 0.0007, 0.3361, 0.613], ["Ga", 0.168, 0.667, 0.5692], ["Ga", 0.3343, 0.9998, 0.5691], ["Ga", 0.1672, 0.1667, 0.5686], ["Ga", 0.333, 0.4997, 0.5687], ["Ga", 0.5001, 0.8331, 0.5695], ["Ga", 0.5, 0.3326, 0.5686], ["Ga", 0.6669, 0.6676, 0.5679], ["Ga", 0.8332, 0.9999, 0.5691], ["Ga", 0.6669, 0.1658, 0.5691], ["Ga", 0.8344, 0.5002, 0.5685], ["Ga", 0.0016, 0.8343, 0.5683], ["Ga", 0.9998, 0.3336, 0.5692], ["N", 0.0, 0.5, 0.5544], ["N", 0.1667, 0.8333, 0.5544], ["N", 0.0, 0.0, 0.5544], ["N", 0.1667, 0.3333, 0.5544], ["N", 0.3333, 0.6667, 0.5544], ["N", 0.3333, 0.1667, 0.5544], ["N", 0.5, 0.5, 0.5544], ["N", 0.6667, 0.8333, 0.5544], ["N", 0.5, 0.0, 0.5544], ["N", 0.6667, 0.3333, 0.5544], ["N", 0.8333, 0.6667, 0.5544], ["N", 0.8333, 0.1667, 0.5544], ["Ga", 0.0, 0.5, 0.5107], ["Ga", 0.1667, 0.8333, 0.5107], ["Ga", 0.0, 0.0, 0.5107], ["Ga", 0.1667, 0.3333, 0.5107], ["Ga", 0.3333, 0.6667, 0.5107], ["Ga", 0.3333, 0.1667, 0.5107], ["Ga", 0.5, 0.5, 0.5107], ["Ga", 0.6667, 0.8333, 0.5107], ["Ga", 0.5, 0.0, 0.5107], ["Ga", 0.6667, 0.3333, 0.5107], ["Ga", 0.8333, 0.6667, 0.5107], ["Ga", 0.8333, 0.1667, 0.5107], ["N", 0.1667, 0.6667, 0.4964], ["N", 0.3333, 1.0, 0.4964], ["N", 0.1667, 0.1667, 0.4964], ["N", 0.3333, 0.5, 0.4964], ["N", 0.5, 0.8333, 0.4964], ["N", 0.5, 0.3333, 0.4964], ["N", 0.6667, 0.6667, 0.4964], ["N", 0.8333, 1.0, 0.4964], ["N", 0.6667, 0.1667, 0.4964], ["N", 0.8333, 0.5, 0.4964], ["N", 0.0, 0.8333, 0.4964], ["N", 1.0, 0.3333, 0.4964], ["Ga", 0.1667, 0.6667, 0.4527], ["Ga", 0.3333, 1.0, 0.4527], ["Ga", 0.1667, 0.1667, 0.4527], ["Ga", 0.3333, 0.5, 0.4527], ["Ga", 0.5, 0.8333, 0.4527], ["Ga", 0.5, 0.3333, 0.4527], ["Ga", 0.6667, 0.6667, 0.4527], ["Ga", 0.8333, 1.0, 0.4527], ["Ga", 0.6667, 0.1667, 0.4527], ["Ga", 0.8333, 0.5, 0.4527], ["Ga", 0.0, 0.8333, 0.4527], ["Ga", 1.0, 0.3333, 0.4527], ["N", 0.0, 0.5, 0.4384], ["N", 0.1667, 0.8333, 0.4384], ["N", 0.0, 0.0, 0.4384], ["N", 0.1667, 0.3333, 0.4384], ["N", 0.3333, 0.6667, 0.4384], ["N", 0.3333, 0.1667, 0.4384], ["N", 0.5, 0.5, 0.4384], ["N", 0.6667, 0.8333, 0.4384], ["N", 0.5, 0.0, 0.4384], ["N", 0.6667, 0.3333, 0.4384], ["N", 0.8333, 0.6667, 0.4384], ["N", 0.8333, 0.1667, 0.4384], ["Ga", 0.0, 0.5, 0.3946], ["Ga", 0.1667, 0.8333, 0.3946], ["Ga", 0.0, 0.0, 0.3946], ["Ga", 0.1667, 0.3333, 0.3946], ["Ga", 0.3333, 0.6667, 0.3946], ["Ga", 0.3333, 0.1667, 0.3946], ["Ga", 0.5, 0.5, 0.3946], ["Ga", 0.6667, 0.8333, 0.3946], ["Ga", 0.5, 0.0, 0.3946], ["Ga", 0.6667, 0.3333, 0.3946], ["Ga", 0.8333, 0.6667, 0.3946], ["Ga", 0.8333, 0.1667, 0.3946], ["N", 0.1667, 0.6667, 0.3803], ["N", 0.3333, 1.0, 0.3803], ["N", 0.1667, 0.1667, 0.3803], ["N", 0.3333, 0.5, 0.3803], ["N", 0.5, 0.8333, 0.3803], ["N", 0.5, 0.3333, 0.3803], ["N", 0.6667, 0.6667, 0.3803], ["N", 0.8333, 1.0, 0.3803], ["N", 0.6667, 0.1667, 0.3803], ["N", 0.8333, 0.5, 0.3803], ["N", 0.0, 0.8333, 0.3803], ["N", 1.0, 0.3333, 0.3803], ["H", 0.3333, 1.0, 0.3576], ["H", 0.1667, 0.1667, 0.3576], ["H", 0.3333, 0.5, 0.3576], ["H", 0.5, 0.8333, 0.3576], ["H", 0.6667, 0.6667, 0.3576], ["H", 0.6667, 0.1667, 0.3576], ["H", 0.8333, 0.5, 0.3576], ["H", 0.0, 0.8333, 0.3576], ["H", 1.0, 0.3333, 0.3576], ["Ga", 0.997, 0.4994, 0.0007], ["Ga", 0.1595, 0.8321, 0.0008], ["Ga", 0.9989, 0.0017, 0.9994], ["Ga", 0.1604, 0.3338, 0.0017], ["Ga", 0.3307, 0.6694, 0.0003], ["Ga", 0.328, 0.1693, 0.9996], ["Ga", 0.4926, 0.503, 0.9992], ["Ga", 0.6639, 0.8338, 0.0006], ["Ga", 0.4959, 0.001, 0.999], ["Ga", 0.6607, 0.3319, 0.0005], ["Ga", 0.828, 0.6659, 0.0017], ["Ga", 0.8277, 0.1658, 0.0004], ["N", 0.1636, 0.6675, 0.0145], ["N", 0.3282, 0.0009, 0.0135], ["N", 0.1621, 0.1659, 0.0149], ["N", 0.3284, 0.5032, 0.015], ["N", 0.4985, 0.8367, 0.0142], ["N", 0.4941, 0.337, 0.014], ["N", 0.6612, 0.6655, 0.0141], ["N", 0.8317, 0.9985, 0.0145], ["N", 0.6605, 0.1644, 0.0147], ["N", 0.829, 0.4986, 0.0145], ["N", 0.9952, 0.8338, 0.0145], ["N", 0.9932, 0.333, 0.0148], ["Ga", 0.1666, 0.6667, 0.058], ["Ga", 0.3332, 0.0005, 0.0575], ["Ga", 0.1662, 0.1661, 0.058], ["Ga", 0.3332, 0.5007, 0.0581], ["Ga", 0.5001, 0.8343, 0.0578], ["Ga", 0.499, 0.334, 0.0576], ["Ga", 0.6654, 0.6662, 0.0579], ["Ga", 0.8336, 0.9998, 0.0578], ["Ga", 0.6658, 0.166, 0.0579], ["Ga", 0.8327, 0.4993, 0.058], ["Ga", 0.9997, 0.834, 0.0581], ["Ga", 0.999, 0.3331, 0.0581], ["N", 0.0, 0.5, 0.0723], ["N", 0.1667, 0.8333, 0.0723], ["N", 0.0, 0.0, 0.0723], ["N", 0.1667, 0.3333, 0.0723], ["N", 0.3333, 0.6667, 0.0723], ["N", 0.3333, 0.1667, 0.0723], ["N", 0.5, 0.5, 0.0723], ["N", 0.6667, 0.8333, 0.0723], ["N", 0.5, 0.0, 0.0723], ["N", 0.6667, 0.3333, 0.0723], ["N", 0.8333, 0.6667, 0.0723], ["N", 0.8333, 0.1667, 0.0723], ["Ga", 0.0, 0.5, 0.116], ["Ga", 0.1667, 0.8333, 0.116], ["Ga", 0.0, 0.0, 0.116], ["Ga", 0.1667, 0.3333, 0.116], ["Ga", 0.3333, 0.6667, 0.116], ["Ga", 0.3333, 0.1667, 0.116], ["Ga", 0.5, 0.5, 0.116], ["Ga", 0.6667, 0.8333, 0.116], ["Ga", 0.5, 0.0, 0.116], ["Ga", 0.6667, 0.3333, 0.116], ["Ga", 0.8333, 0.6667, 0.116], ["Ga", 0.8333, 0.1667, 0.116], ["N", 0.1667, 0.6667, 0.1303], ["N", 0.3333, 1.0, 0.1303], ["N", 0.1667, 0.1667, 0.1303], ["N", 0.3333, 0.5, 0.1303], ["N", 0.5, 0.8333, 0.1303], ["N", 0.5, 0.3333, 0.1303], ["N", 0.6667, 0.6667, 0.1303], ["N", 0.8333, 1.0, 0.1303], ["N", 0.6667, 0.1667, 0.1303], ["N", 0.8333, 0.5, 0.1303], ["N", 0.0, 0.8333, 0.1303], ["N", 1.0, 0.3333, 0.1303], ["Ga", 0.1667, 0.6667, 0.174], ["Ga", 0.3333, 1.0, 0.174], ["Ga", 0.1667, 0.1667, 0.174], ["Ga", 0.3333, 0.5, 0.174], ["Ga", 0.5, 0.8333, 0.174], ["Ga", 0.5, 0.3333, 0.174], ["Ga", 0.6667, 0.6667, 0.174], ["Ga", 0.8333, 1.0, 0.174], ["Ga", 0.6667, 0.1667, 0.174], ["Ga", 0.8333, 0.5, 0.174], ["Ga", 0.0, 0.8333, 0.174], ["Ga", 1.0, 0.3333, 0.174], ["N", 0.0, 0.5, 0.1883], ["N", 0.1667, 0.8333, 0.1883], ["N", 0.0, 0.0, 0.1883], ["N", 0.1667, 0.3333, 0.1883], ["N", 0.3333, 0.6667, 0.1883], ["N", 0.3333, 0.1667, 0.1883], ["N", 0.5, 0.5, 0.1883], ["N", 0.6667, 0.8333, 0.1883], ["N", 0.5, 0.0, 0.1883], ["N", 0.6667, 0.3333, 0.1883], ["N", 0.8333, 0.6667, 0.1883], ["N", 0.8333, 0.1667, 0.1883], ["Ga", 0.0, 0.5, 0.232], ["Ga", 0.1667, 0.8333, 0.232], ["Ga", 0.0, 0.0, 0.232], ["Ga", 0.1667, 0.3333, 0.232], ["Ga", 0.3333, 0.6667, 0.232], ["Ga", 0.3333, 0.1667, 0.232], ["Ga", 0.5, 0.5, 0.232], ["Ga", 0.6667, 0.8333, 0.232], ["Ga", 0.5, 0.0, 0.232], ["Ga", 0.6667, 0.3333, 0.232], ["Ga", 0.8333, 0.6667, 0.232], ["Ga", 0.8333, 0.1667, 0.232], ["N", 0.1667, 0.6667, 0.2463], ["N", 0.3333, 1.0, 0.2463], ["N", 0.1667, 0.1667, 0.2463], ["N", 0.3333, 0.5, 0.2463], ["N", 0.5, 0.8333, 0.2463], ["N", 0.5, 0.3333, 0.2463], ["N", 0.6667, 0.6667, 0.2463], ["N", 0.8333, 1.0, 0.2463], ["N", 0.6667, 0.1667, 0.2463], ["N", 0.8333, 0.5, 0.2463], ["N", 0.0, 0.8333, 0.2463], ["N", 1.0, 0.3333, 0.2463], ["H", 0.3333, 1.0, 0.2691], ["H", 0.1667, 0.1667, 0.2691], ["H", 0.3333, 0.5, 0.2691], ["H", 0.5, 0.8333, 0.2691], ["H", 0.6667, 0.6667, 0.2691], ["H", 0.6667, 0.1667, 0.2691], ["H", 0.8333, 0.5, 0.2691], ["H", 0.0, 0.8333, 0.2691], ["H", 1.0, 0.3333, 0.2691], ["O", 0.3495, 0.7073, 0.9592], ["Hf", 0.6183, 0.2004, 0.7532], ["Hf", 0.3804, 0.7874, 0.7489], ["O", 0.1644, 0.3316, 0.9618], ["O", 0.9029, 0.9073, 0.9055], ["O", 0.1791, 0.8372, 0.6689], ["Hf", 0.3008, 0.3373, 0.935], ["O", 0.7483, 0.1423, 0.7847], ["O", 0.8743, 0.3878, 0.7646], ["O", 0.6194, 0.8648, 0.8053], ["O", 0.9943, 0.9945, 0.9572], ["O", 0.6259, 0.2844, 0.7989], ["O", 0.3581, 0.74, 0.9021], ["Hf", 0.6568, 0.9905, 0.7028], ["O", 0.1657, 0.3746, 0.8578], ["O", 0.8077, 0.2026, 0.8411], ["O", 0.6113, 0.3839, 0.744], ["O", 0.4191, 0.4546, 0.8122], ["Hf", 0.105, 0.9809, 0.9198], ["O", 0.6323, 0.3028, 0.9611], ["O", 0.8099, 0.6624, 0.8722], ["Ta", 0.4629, 0.2795, 0.8172], ["O", 0.5111, 0.9979, 0.6718], ["Hf", 0.4911, 0.6866, 0.9314], ["O", 0.6596, 0.8252, 0.9585], ["O", 0.5341, 0.5219, 0.6645], ["O", 0.2652, 0.2071, 0.8335], ["O", 0.54, 0.9638, 0.8517], ["O", 0.3311, 0.6758, 0.8404], ["Ta", 0.1812, 0.9995, 0.8314], ["O", 0.6907, 0.6767, 0.715], ["O", 0.4302, 0.1472, 0.7271], ["Hf", 0.8224, 0.9973, 0.9362], ["O", 0.4041, 0.4739, 0.72], ["O", 0.1735, 0.1616, 0.7207], ["O", 0.3201, 0.4998, 0.9078], ["O", 0.7236, 0.1994, 0.7178], ["O", 0.4144, 0.6555, 0.7756], ["O", 0.3651, 0.8671, 0.7894], ["Hf", 0.7023, 0.0891, 0.8781], ["O", 0.0237, 0.5306, 0.6694], ["O", 0.8358, 0.9884, 0.7133], ["Hf", 0.3541, 0.0124, 0.6921], ["O", 0.8942, 0.515, 0.8346], ["O", 0.5133, 0.7849, 0.717], ["O", 0.3863, 0.0727, 0.8277], ["O", 0.459, 0.9932, 0.9569], ["O", 0.2044, 0.836, 0.8467], ["O", 0.9735, 0.7999, 0.7159], ["Hf", 0.4964, 0.1793, 0.9327], ["O", 0.1362, 0.9815, 0.791], ["Ta", 0.2475, 0.5635, 0.8758], ["Ta", 0.4927, 0.6196, 0.6924], ["Ta", 0.8489, 0.8294, 0.6916], ["O", 0.6694, 0.8274, 0.6702], ["Ta", 0.0606, 0.4196, 0.7557], ["O", 0.9787, 0.8135, 0.8299], ["O", 0.4748, 0.3349, 0.9122], ["O", 0.8339, 0.6625, 0.96], ["O", 0.0171, 0.1533, 0.8221], ["O", 0.2598, 0.8418, 0.7219], ["O", 0.604, 0.6298, 0.9038], ["O", 0.8167, 0.98, 0.8521], ["Hf", 0.3598, 0.2857, 0.7364], ["O", 0.1538, 0.1811, 0.908], ["O", 0.3035, 0.0041, 0.9131], ["O", 0.6537, 0.8981, 0.9039], ["Hf", 0.0328, 0.1701, 0.6953], ["Hf", 0.077, 0.6945, 0.7022], ["Ta", 0.3801, 0.8655, 0.83], ["Hf", 0.0287, 0.1524, 0.8696], ["Hf", 0.6408, 0.4751, 0.8892], ["O", 0.3621, 0.6393, 0.6688], ["O", 0.3213, 0.1792, 0.9578], ["Hf", 0.936, 0.8235, 0.7877], ["O", 0.0987, 0.0074, 0.8688], ["O", 0.1367, 0.8149, 0.9587], ["Hf", 0.7351, 0.7958, 0.8757], ["O", 0.5388, 0.9907, 0.7412], ["O", 0.8703, 0.961, 0.7812], ["O", 0.3763, 0.2517, 0.779], ["O", 0.3311, 0.141, 0.6671], ["O", 0.8388, 0.1673, 0.6701], ["O", 0.002, 0.5217, 0.9592], ["O", 0.6998, 0.6645, 0.7817], ["Ta", 0.7941, 0.0306, 0.8083], ["O", 0.1852, 0.3475, 0.7654], ["O", 0.8127, 0.1339, 0.9608], ["Ta", 0.9397, 0.6175, 0.9363], ["Hf", 0.8417, 0.3501, 0.8102], ["O", 0.1645, 0.6003, 0.7399], ["Hf", 0.9903, 0.6761, 0.8606], ["Ta", 0.5476, 0.6561, 0.8023], ["O", 0.0874, 0.5675, 0.8804], ["Hf", 0.7659, 0.5752, 0.7405], ["O", 0.9849, 0.9949, 0.6677], ["O", 0.463, 0.5208, 0.9582], ["O", 0.5717, 0.3838, 0.8501], ["O", 0.0557, 0.7622, 0.9066], ["O", 0.8476, 0.7058, 0.6636], ["O", 0.0548, 0.4092, 0.802], ["Hf", 0.3005, 0.8389, 0.9334], ["O", 0.9297, 0.6669, 0.7677], ["O", 0.6164, 0.1774, 0.8995], ["O", 0.8903, 0.1498, 0.8995], ["O", 0.8817, 0.5243, 0.7143], ["Hf", 0.1929, 0.3337, 0.8104], ["O", 0.5993, 0.686, 0.8434], ["O", 0.1476, 0.3048, 0.6662], ["Hf", 0.8522, 0.3539, 0.6889], ["O", 0.8086, 0.4867, 0.91], ["O", 0.7036, 0.3409, 0.6655], ["O", 0.0015, 0.3163, 0.7198]]}, "structure_after_r2scan": {"lattice_angstrom": [[9.567, 5.524, 0.0], [-9.567, 5.524, 0.0], [0.0, 0.0, 44.771]], "sites_fractional": [["Ga", 0.0081, 0.5067, 0.6271], ["Ga", 0.1709, 0.8344, 0.6265], ["Ga", 0.005, 0.0009, 0.626], ["Ga", 0.1694, 0.3326, 0.6266], ["Ga", 0.3389, 0.662, 0.6282], ["Ga", 0.3366, 0.1669, 0.627], ["Ga", 0.5056, 0.5001, 0.6245], ["Ga", 0.6704, 0.832, 0.6275], ["Ga", 0.5065, 1.0, 0.6274], ["Ga", 0.6708, 0.3347, 0.6257], ["Ga", 0.8367, 0.6687, 0.6238], ["Ga", 0.8378, 0.1673, 0.6274], ["N", 0.1756, 0.6692, 0.6131], ["N", 0.3397, 0.9995, 0.6128], ["N", 0.1704, 0.1659, 0.6121], ["N", 0.3358, 0.4973, 0.6119], ["N", 0.5036, 0.8322, 0.6136], ["N", 0.5031, 0.3318, 0.612], ["N", 0.6707, 0.6698, 0.6109], ["N", 0.8361, 0.0001, 0.6129], ["N", 0.6702, 0.1649, 0.6126], ["N", 0.8398, 0.5032, 0.6119], ["N", 0.0073, 0.8366, 0.6115], ["N", 0.0023, 0.3364, 0.6129], ["Ga", 0.1681, 0.667, 0.5692], ["Ga", 0.3344, 1.0, 0.5691], ["Ga", 0.1673, 0.1667, 0.5688], ["Ga", 0.3331, 0.4996, 0.5687], ["Ga", 0.5003, 0.8331, 0.5694], ["Ga", 0.5001, 0.3327, 0.5686], ["Ga", 0.6671, 0.6677, 0.568], ["Ga", 0.8333, 1.0, 0.5691], ["Ga", 0.667, 0.1659, 0.569], ["Ga", 0.8345, 0.5003, 0.5685], ["Ga", 0.0015, 0.8344, 0.5683], ["Ga", 0.0, 0.3338, 0.5692], ["N", 0.0, 0.5, 0.5544], ["N", 0.1667, 0.8333, 0.5544], ["N", 0.0, 0.0, 0.5544], ["N", 0.1667, 0.3333, 0.5544], ["N", 0.3333, 0.6667, 0.5544], ["N", 0.3333, 0.1667, 0.5544], ["N", 0.5, 0.5, 0.5544], ["N", 0.6667, 0.8333, 0.5544], ["N", 0.5, 0.0, 0.5544], ["N", 0.6667, 0.3333, 0.5544], ["N", 0.8333, 0.6667, 0.5544], ["N", 0.8333, 0.1667, 0.5544], ["Ga", 0.0, 0.5, 0.5107], ["Ga", 0.1667, 0.8333, 0.5107], ["Ga", 0.0, 0.0, 0.5107], ["Ga", 0.1667, 0.3333, 0.5107], ["Ga", 0.3333, 0.6667, 0.5107], ["Ga", 0.3333, 0.1667, 0.5107], ["Ga", 0.5, 0.5, 0.5107], ["Ga", 0.6667, 0.8333, 0.5107], ["Ga", 0.5, 0.0, 0.5107], ["Ga", 0.6667, 0.3333, 0.5107], ["Ga", 0.8333, 0.6667, 0.5107], ["Ga", 0.8333, 0.1667, 0.5107], ["N", 0.1667, 0.6667, 0.4964], ["N", 0.3333, 1.0, 0.4964], ["N", 0.1667, 0.1667, 0.4964], ["N", 0.3333, 0.5, 0.4964], ["N", 0.5, 0.8333, 0.4964], ["N", 0.5, 0.3333, 0.4964], ["N", 0.6667, 0.6667, 0.4964], ["N", 0.8333, 1.0, 0.4964], ["N", 0.6667, 0.1667, 0.4964], ["N", 0.8333, 0.5, 0.4964], ["N", 0.0, 0.8333, 0.4964], ["N", 1.0, 0.3333, 0.4964], ["Ga", 0.1667, 0.6667, 0.4527], ["Ga", 0.3333, 1.0, 0.4527], ["Ga", 0.1667, 0.1667, 0.4527], ["Ga", 0.3333, 0.5, 0.4527], ["Ga", 0.5, 0.8333, 0.4527], ["Ga", 0.5, 0.3333, 0.4527], ["Ga", 0.6667, 0.6667, 0.4527], ["Ga", 0.8333, 1.0, 0.4527], ["Ga", 0.6667, 0.1667, 0.4527], ["Ga", 0.8333, 0.5, 0.4527], ["Ga", 0.0, 0.8333, 0.4527], ["Ga", 1.0, 0.3333, 0.4527], ["N", 0.0, 0.5, 0.4384], ["N", 0.1667, 0.8333, 0.4384], ["N", 0.0, 0.0, 0.4384], ["N", 0.1667, 0.3333, 0.4384], ["N", 0.3333, 0.6667, 0.4384], ["N", 0.3333, 0.1667, 0.4384], ["N", 0.5, 0.5, 0.4384], ["N", 0.6667, 0.8333, 0.4384], ["N", 0.5, 0.0, 0.4384], ["N", 0.6667, 0.3333, 0.4384], ["N", 0.8333, 0.6667, 0.4384], ["N", 0.8333, 0.1667, 0.4384], ["Ga", 0.0, 0.5, 0.3946], ["Ga", 0.1667, 0.8333, 0.3946], ["Ga", 0.0, 0.0, 0.3946], ["Ga", 0.1667, 0.3333, 0.3946], ["Ga", 0.3333, 0.6667, 0.3946], ["Ga", 0.3333, 0.1667, 0.3946], ["Ga", 0.5, 0.5, 0.3946], ["Ga", 0.6667, 0.8333, 0.3946], ["Ga", 0.5, 0.0, 0.3946], ["Ga", 0.6667, 0.3333, 0.3946], ["Ga", 0.8333, 0.6667, 0.3946], ["Ga", 0.8333, 0.1667, 0.3946], ["N", 0.1667, 0.6667, 0.3803], ["N", 0.3333, 1.0, 0.3803], ["N", 0.1667, 0.1667, 0.3803], ["N", 0.3333, 0.5, 0.3803], ["N", 0.5, 0.8333, 0.3803], ["N", 0.5, 0.3333, 0.3803], ["N", 0.6667, 0.6667, 0.3803], ["N", 0.8333, 1.0, 0.3803], ["N", 0.6667, 0.1667, 0.3803], ["N", 0.8333, 0.5, 0.3803], ["N", 0.0, 0.8333, 0.3803], ["N", 1.0, 0.3333, 0.3803], ["H", 0.3333, 1.0, 0.3576], ["H", 0.1667, 0.1667, 0.3576], ["H", 0.3333, 0.5, 0.3576], ["H", 0.5, 0.8333, 0.3576], ["H", 0.6667, 0.6667, 0.3576], ["H", 0.6667, 0.1667, 0.3576], ["H", 0.8333, 0.5, 0.3576], ["H", 0.0, 0.8333, 0.3576], ["H", 1.0, 0.3333, 0.3576], ["Ga", 0.9971, 0.499, 0.0005], ["Ga", 0.1599, 0.8317, 0.0005], ["Ga", 0.9983, 0.0003, 0.9995], ["Ga", 0.1605, 0.333, 0.0013], ["Ga", 0.331, 0.6688, 0.0003], ["Ga", 0.3273, 0.168, 0.9997], ["Ga", 0.4925, 0.5019, 0.999], ["Ga", 0.6638, 0.8326, 0.0005], ["Ga", 0.4961, 0.0001, 0.9991], ["Ga", 0.6602, 0.3309, 0.0008], ["Ga", 0.8279, 0.6648, 0.0013], ["Ga", 0.8275, 0.1651, 0.0003], ["N", 0.1638, 0.6672, 0.0144], ["N", 0.3286, 0.0001, 0.0135], ["N", 0.1617, 0.165, 0.0148], ["N", 0.3285, 0.5025, 0.0148], ["N", 0.4989, 0.836, 0.0142], ["N", 0.4934, 0.3359, 0.014], ["N", 0.6614, 0.6645, 0.014], ["N", 0.8316, 0.9978, 0.0144], ["N", 0.6606, 0.1636, 0.0147], ["N", 0.8293, 0.4982, 0.0144], ["N", 0.9952, 0.8327, 0.0144], ["N", 0.9934, 0.3325, 0.0146], ["Ga", 0.1666, 0.6667, 0.058], ["Ga", 0.3332, 0.0004, 0.0575], ["Ga", 0.1661, 0.1661, 0.058], ["Ga", 0.3331, 0.5005, 0.058], ["Ga", 0.5001, 0.8343, 0.0578], ["Ga", 0.4988, 0.334, 0.0576], ["Ga", 0.6655, 0.666, 0.0579], ["Ga", 0.8335, 0.9997, 0.0578], ["Ga", 0.6657, 0.1658, 0.0579], ["Ga", 0.8328, 0.4995, 0.058], ["Ga", 0.9996, 0.8338, 0.058], ["Ga", 0.999, 0.3331, 0.058], ["N", 0.0, 0.5, 0.0723], ["N", 0.1667, 0.8333, 0.0723], ["N", 0.0, 0.0, 0.0723], ["N", 0.1667, 0.3333, 0.0723], ["N", 0.3333, 0.6667, 0.0723], ["N", 0.3333, 0.1667, 0.0723], ["N", 0.5, 0.5, 0.0723], ["N", 0.6667, 0.8333, 0.0723], ["N", 0.5, 0.0, 0.0723], ["N", 0.6667, 0.3333, 0.0723], ["N", 0.8333, 0.6667, 0.0723], ["N", 0.8333, 0.1667, 0.0723], ["Ga", 0.0, 0.5, 0.116], ["Ga", 0.1667, 0.8333, 0.116], ["Ga", 0.0, 0.0, 0.116], ["Ga", 0.1667, 0.3333, 0.116], ["Ga", 0.3333, 0.6667, 0.116], ["Ga", 0.3333, 0.1667, 0.116], ["Ga", 0.5, 0.5, 0.116], ["Ga", 0.6667, 0.8333, 0.116], ["Ga", 0.5, 0.0, 0.116], ["Ga", 0.6667, 0.3333, 0.116], ["Ga", 0.8333, 0.6667, 0.116], ["Ga", 0.8333, 0.1667, 0.116], ["N", 0.1667, 0.6667, 0.1303], ["N", 0.3333, 1.0, 0.1303], ["N", 0.1667, 0.1667, 0.1303], ["N", 0.3333, 0.5, 0.1303], ["N", 0.5, 0.8333, 0.1303], ["N", 0.5, 0.3333, 0.1303], ["N", 0.6667, 0.6667, 0.1303], ["N", 0.8333, 1.0, 0.1303], ["N", 0.6667, 0.1667, 0.1303], ["N", 0.8333, 0.5, 0.1303], ["N", 0.0, 0.8333, 0.1303], ["N", 1.0, 0.3333, 0.1303], ["Ga", 0.1667, 0.6667, 0.174], ["Ga", 0.3333, 1.0, 0.174], ["Ga", 0.1667, 0.1667, 0.174], ["Ga", 0.3333, 0.5, 0.174], ["Ga", 0.5, 0.8333, 0.174], ["Ga", 0.5, 0.3333, 0.174], ["Ga", 0.6667, 0.6667, 0.174], ["Ga", 0.8333, 1.0, 0.174], ["Ga", 0.6667, 0.1667, 0.174], ["Ga", 0.8333, 0.5, 0.174], ["Ga", 0.0, 0.8333, 0.174], ["Ga", 1.0, 0.3333, 0.174], ["N", 0.0, 0.5, 0.1883], ["N", 0.1667, 0.8333, 0.1883], ["N", 0.0, 0.0, 0.1883], ["N", 0.1667, 0.3333, 0.1883], ["N", 0.3333, 0.6667, 0.1883], ["N", 0.3333, 0.1667, 0.1883], ["N", 0.5, 0.5, 0.1883], ["N", 0.6667, 0.8333, 0.1883], ["N", 0.5, 0.0, 0.1883], ["N", 0.6667, 0.3333, 0.1883], ["N", 0.8333, 0.6667, 0.1883], ["N", 0.8333, 0.1667, 0.1883], ["Ga", 0.0, 0.5, 0.232], ["Ga", 0.1667, 0.8333, 0.232], ["Ga", 0.0, 0.0, 0.232], ["Ga", 0.1667, 0.3333, 0.232], ["Ga", 0.3333, 0.6667, 0.232], ["Ga", 0.3333, 0.1667, 0.232], ["Ga", 0.5, 0.5, 0.232], ["Ga", 0.6667, 0.8333, 0.232], ["Ga", 0.5, 0.0, 0.232], ["Ga", 0.6667, 0.3333, 0.232], ["Ga", 0.8333, 0.6667, 0.232], ["Ga", 0.8333, 0.1667, 0.232], ["N", 0.1667, 0.6667, 0.2463], ["N", 0.3333, 1.0, 0.2463], ["N", 0.1667, 0.1667, 0.2463], ["N", 0.3333, 0.5, 0.2463], ["N", 0.5, 0.8333, 0.2463], ["N", 0.5, 0.3333, 0.2463], ["N", 0.6667, 0.6667, 0.2463], ["N", 0.8333, 1.0, 0.2463], ["N", 0.6667, 0.1667, 0.2463], ["N", 0.8333, 0.5, 0.2463], ["N", 0.0, 0.8333, 0.2463], ["N", 1.0, 0.3333, 0.2463], ["H", 0.3333, 1.0, 0.2691], ["H", 0.1667, 0.1667, 0.2691], ["H", 0.3333, 0.5, 0.2691], ["H", 0.5, 0.8333, 0.2691], ["H", 0.6667, 0.6667, 0.2691], ["H", 0.6667, 0.1667, 0.2691], ["H", 0.8333, 0.5, 0.2691], ["H", 0.0, 0.8333, 0.2691], ["H", 1.0, 0.3333, 0.2691], ["O", 0.3507, 0.7051, 0.9593], ["Hf", 0.6189, 0.1953, 0.753], ["Hf", 0.3756, 0.7882, 0.7491], ["O", 0.1639, 0.3281, 0.9615], ["O", 0.9118, 0.9218, 0.9031], ["O", 0.1776, 0.8359, 0.6683], ["Hf", 0.3002, 0.3332, 0.9346], ["O", 0.7385, 0.1353, 0.7851], ["O", 0.8537, 0.3751, 0.7643], ["O", 0.5804, 0.8642, 0.8106], ["O", 0.9916, 0.9898, 0.9572], ["O", 0.618, 0.2853, 0.7978], ["O", 0.3556, 0.7328, 0.9023], ["Hf", 0.655, 0.9848, 0.7031], ["O", 0.1567, 0.3652, 0.8589], ["O", 0.7798, 0.1902, 0.8409], ["O", 0.6061, 0.3747, 0.7408], ["O", 0.4036, 0.4536, 0.8135], ["Hf", 0.108, 0.9776, 0.9206], ["O", 0.6312, 0.3015, 0.9615], ["O", 0.813, 0.6615, 0.874], ["Ta", 0.4522, 0.2756, 0.8162], ["O", 0.5119, 0.9943, 0.6712], ["Hf", 0.4916, 0.6838, 0.9313], ["O", 0.6611, 0.8222, 0.9586], ["O", 0.5364, 0.5226, 0.6644], ["O", 0.2486, 0.1964, 0.8293], ["O", 0.5132, 0.9628, 0.8569], ["O", 0.334, 0.6613, 0.8404], ["Ta", 0.1804, 0.9888, 0.8296], ["O", 0.691, 0.6761, 0.7141], ["O", 0.4274, 0.1347, 0.7269], ["Hf", 0.8225, 0.9969, 0.9363], ["O", 0.4045, 0.4716, 0.7195], ["O", 0.176, 0.1649, 0.7204], ["O", 0.3177, 0.4934, 0.908], ["O", 0.7186, 0.193, 0.7168], ["O", 0.4082, 0.6569, 0.7755], ["O", 0.3545, 0.8696, 0.7881], ["Hf", 0.6927, 0.0831, 0.8793], ["O", 0.0213, 0.5279, 0.6692], ["O", 0.837, 0.9882, 0.7134], ["Hf", 0.3539, 0.0076, 0.691], ["O", 0.8813, 0.5052, 0.8371], ["O", 0.5098, 0.7809, 0.7169], ["O", 0.3842, 0.0763, 0.8255], ["O", 0.4604, 0.991, 0.957], ["O", 0.2064, 0.8239, 0.8433], ["O", 0.974, 0.8002, 0.7165], ["Hf", 0.4957, 0.1776, 0.9332], ["O", 0.12, 0.9736, 0.7898], ["Ta", 0.2434, 0.5553, 0.8763], ["Ta", 0.4923, 0.6186, 0.6923], ["Ta", 0.8518, 0.8307, 0.6919], ["O", 0.6714, 0.828, 0.6701], ["Ta", 0.0465, 0.4173, 0.7562], ["O", 0.9748, 0.8032, 0.8296], ["O", 0.4762, 0.334, 0.9126], ["O", 0.8342, 0.66, 0.9596], ["O", 0.9949, 0.1494, 0.8228], ["O", 0.2589, 0.8378, 0.7206], ["O", 0.5968, 0.6233, 0.902], ["O", 0.8024, 0.9759, 0.8535], ["Hf", 0.3686, 0.2824, 0.7341], ["O", 0.1553, 0.175, 0.9077], ["O", 0.3045, 0.0009, 0.9132], ["O", 0.6505, 0.8919, 0.9047], ["Hf", 0.0343, 0.1737, 0.6956], ["Hf", 0.0737, 0.6918, 0.7019], ["Ta", 0.3893, 0.8513, 0.8282], ["Hf", 0.0197, 0.1362, 0.8706], ["Hf", 0.6393, 0.4698, 0.8884], ["O", 0.3625, 0.6382, 0.6684], ["O", 0.3176, 0.1732, 0.9578], ["Hf", 0.9238, 0.8152, 0.7885], ["O", 0.1033, 0.0019, 0.8668], ["O", 0.1392, 0.8161, 0.9584], ["Hf", 0.7352, 0.7912, 0.8763], ["O", 0.5418, 0.9858, 0.7418], ["O", 0.8313, 0.9319, 0.7852], ["O", 0.379, 0.2652, 0.7771], ["O", 0.3368, 0.1433, 0.6672], ["O", 0.8429, 0.1703, 0.6695], ["O", 0.003, 0.5196, 0.9591], ["O", 0.6723, 0.6421, 0.7796], ["Ta", 0.7734, 0.0231, 0.8108], ["O", 0.1644, 0.3427, 0.7669], ["O", 0.8112, 0.1321, 0.9607], ["Ta", 0.9373, 0.6116, 0.9359], ["Hf", 0.8267, 0.3454, 0.8109], ["O", 0.1535, 0.5981, 0.7405], ["Hf", 0.9915, 0.6725, 0.8607], ["Ta", 0.533, 0.6446, 0.8026], ["O", 0.0855, 0.5639, 0.8811], ["Hf", 0.7561, 0.5679, 0.7401], ["O", 0.9866, 0.9971, 0.6679], ["O", 0.4642, 0.5176, 0.9579], ["O", 0.5601, 0.3796, 0.8496], ["O", 0.0529, 0.7595, 0.9066], ["O", 0.8531, 0.7082, 0.6637], ["O", 0.0378, 0.4091, 0.8027], ["Hf", 0.3021, 0.8362, 0.9334], ["O", 0.913, 0.6561, 0.7691], ["O", 0.6197, 0.1828, 0.9007], ["O", 0.8858, 0.1471, 0.8996], ["O", 0.8796, 0.5233, 0.7143], ["Hf", 0.173, 0.3277, 0.8114], ["O", 0.6238, 0.693, 0.8404], ["O", 0.1499, 0.3064, 0.6664], ["Hf", 0.8486, 0.3517, 0.689], ["O", 0.8057, 0.4796, 0.9102], ["O", 0.701, 0.3385, 0.6652], ["O", 0.9963, 0.3161, 0.7198]]}, "definitions": "The barrier for holes is the channel's valence edge less the insulator's, and that for electrons is the insulator's conduction edge less the channel's. By our own rule, the glass's valence edge passes over one filled level for every 20 anions, which in oxides usually puts it 0.2 to 0.7 eV under the highest, and with nitrogen can put it further. Its conduction edge passes over up to as many empty levels that are spread over fewer than ten atoms.", "run_times": ["r²SCAN and HSE06 on the channel's crystal (4 atoms): 11 s on 16 vCPUs (Intel Xeon).", "melt, quench and vibrations of the glass with PET-MAD, 6 runs (104 atoms): 1,465 to 3,469 s each on 4 vCPUs (AMD EPYC, Intel Xeon).", "r²SCAN relaxation of the glass in the DFT code, 6 runs (104 atoms): 164 to 480 s each on 16 vCPUs (AMD EPYC).", "levels of the glass in the DFT code, once with HSE06 and twice with dielectric-dependent PBE0, 6 runs (104 atoms): 425 to 805 s each on 16 vCPUs (AMD EPYC, Intel Xeon).", "melt and quench of the insulator on the channel with PET-MAD, 10 runs (281 atoms): 638 to 2,534 s each on 16 vCPUs (AMD EPYC, Intel Xeon).", "r²SCAN relaxation of the stack in the DFT code, 10 runs (371 atoms): 444 to 1,851 s each on 16 vCPUs (AMD EPYC, Intel Xeon)."]}